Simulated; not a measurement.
{"formula": "W2Rh3Pt3", "space_group": "Pm", "property": "electric field gradients and quadrupole couplings", "method": {"name": "r²SCAN", "program": "dft", "known_error": "These runs use's own PAW data, which differ from the ground state's."}, "notes": ["The gradients are for atoms at rest. Vzz is the tensor's principal value of largest size. A site's number counts its element's sites in the structure's order.", "Spin–orbit coupling is left out, which can move the gradients at and beside W and Pt. In our tests it moved some heavy elements' by next to nothing, and Bi's in Bi₂Se₃ by over half."], "structure": {"cell": {"a": 5.486, "b": 4.447, "c": 5.518, "beta": 119.49}, "sites": [["W", "1a", 0, 0, 0], ["W", "1b", 0.3309, 0.5, 0.6811], ["Rh", "1a", 0.004, 0, 0.5106], ["Rh", "1a", 0.4984, 0, 1], ["Rh", "1b", 0.8405, 0.5, 0.6824], ["Pt", "1a", 0.5011, 0, 0.5131], ["Pt", "1b", 0.3295, 0.5, 0.1742], ["Pt", "1b", 0.8371, 0.5, 0.1776]], "relaxed_in": "r²SCAN", "starting_structure": "a calculated one from the Open Quantum Materials Database"}, "values": {"sites": {"W1": {"Vzz_1e21_V_per_m2": -9.56, "asymmetry": 0.26}, "W2": {"Vzz_1e21_V_per_m2": -8.96, "asymmetry": 0.25}, "Rh1": {"Vzz_1e21_V_per_m2": 1.74, "asymmetry": 0.41}, "Rh2": {"Vzz_1e21_V_per_m2": 1.77, "asymmetry": 0.08}, "Rh3": {"Vzz_1e21_V_per_m2": 2.36, "asymmetry": 0.34}, "Pt1": {"Vzz_1e21_V_per_m2": -1.6, "asymmetry": 0.77, "Vzz_axis": "along b"}, "Pt2": {"Vzz_1e21_V_per_m2": 3.59, "asymmetry": 0.8, "Vzz_axis": "at 42° to its shortest bond (to Pt)"}, "Pt3": {"Vzz_1e21_V_per_m2": -3.9, "asymmetry": 0.79, "Vzz_axis": "along b"}}}, "ground_state": {"method": "r²SCAN", "program": "dft", "energy_above_hull_meV_per_atom": 37, "magnetic_order": "none"}, "notes_on_the_results": {"notes": ["By Löwdin's projections in the DFT code, Pt1's d orbitals hold 8.86 electrons, and dxy + dx²−y² − (dxz + dyz)/2 − dz² is 0.00, with z along the axis of Vzz; Pt2's d orbitals hold 8.86 electrons, and dxy + dx²−y² − (dxz + dyz)/2 − dz² is +0.01, with z along the axis of Vzz; Pt3's d orbitals hold 8.86 electrons, and dxy + dx²−y² − (dxz + dyz)/2 − dz² is +0.01, with z along the axis of Vzz. These counts move charge from anions to cations, so they compare only between sites with like neighbours, and to about 0.03 electron. A positive imbalance makes Vzz more positive, but uneven p orbitals, which aren't counted, often outweigh it.", "The gradient at Pt1, Pt2 and Pt3 is what is left of large parts that cancel.", "At W1, W2, Rh1, Rh2 and Rh3, a coarser mesh of k-points may change the gradient by up to a quarter, or by 0.04 × 10²¹ V/m² where it is small.", "We haven't compared a gradient at W1, W2, Pt1, Pt2 and Pt3 with measurement, so the known error doesn't cover it."]}, "run_times": {"this_property": ["r²SCAN single point with electric field gradients (8 atoms, 3,510 k-points): 78 s on 16 vCPUs (Intel Xeon).", "r²SCAN single point with electric field gradients on a coarser k-mesh as a check (8 atoms, 1,680 k-points): 2.5 min on 4 vCPUs (Intel Xeon).", "r²SCAN single point (8 atoms, 756 k-points): 28 s on 16 vCPUs (AMD EPYC).", "Together these used 38 vCPU-minutes."]}}